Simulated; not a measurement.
{"property": "XPS core-level shifts at a defect", "host": "rutile GeO₂", "formula": "GeO2", "space_group": "P4_2/mnm", "defect": "a vacancy of Ge next to a vacancy of O", "symbol": "v_Ge–v_O(-2)", "charge": -2, "series": ["Core-level shifts of the host's atoms around native defects in rutile GeO₂"], "method": "Every value is calculated by DFT, and not measured, in the plane-wave PAW program VASP 6.6.1. The cell has 144 sites, on a lattice from r²SCAN in our DFT code, with one mean-value k-point, a cutoff of 410 eV, a finer grid for the density than usual and the PAW files Ge_d_GW and O. The start is the lowest state of this charge in an earlier search of many sites, shapes and spins, in r²SCAN and HSE06. Its relaxation is in the meta-GGA r²SCAN, as a closed shell. That state's bonds, charges and core levels are used to choose at most three atoms, within 5.5 Å of the defect. On that structure, r²SCAN, the screened hybrid HSE06 and the GGA PBEsol give each one's binding energy as the difference of two total energies (ΔSCF), without and with a whole core hole. Its electron leaves the cell, the valence electrons relax, and the atoms and the other core electrons are held. The hole has no spin, and there is no spin–orbit coupling. Such an energy holds a constant of the PAW file, so only its shift is given, from a reference in the same supercell. Our own code aligns each cell with the perfect one by its far atoms' core levels, and takes out the potential of a charged defect's images, as Kumagai and Oba's point charges (Phys. Rev. B 89, 195205) in the crystal's calculated static permittivity. Bader charges are from critic2, with the smooth valence density summed in the whole density's basins, so they can differ from all-electron ones. The warm-ups start from neutral atoms' density, which in a charged cell draws a harmless warning from VASP's mixer (BRMIX).", "definitions": "A positive shift is to a higher binding energy. It's that between two peaks of one sample, with one Fermi level, in the limit of few defects. A defect that moves the Fermi level also moves all the peaks together, which isn't counted. A charged defect's own potential is counted, with no screening by free carriers or by a nearby defect of the other sign. The initial-state part is from the Kohn–Sham core level in the ground state, and the screening part is the rest, which is negative where the electrons screen the hole better than at the reference. The final state is the one that an SCF with a closed shell reached, and there are no satellites, widths or intensities. Few atoms lie beside a dilute defect, so a shift doesn't show that its peak could be seen. A small v is a vacancy.", "lab_check": "This method missed its lab check, whose mark was a mean miss of 25%. On 36 shifts of a host's atom with one or two known bonds changed, r²SCAN's mean miss was 0.63 eV, or 56% of the measured shifts' mean size (59% in HSE06 and 52% in PBEsol). Of the 34 that were measured at 0.3 eV or more, it gave 33 the right sign and 1 almost no shift, but it gave the smaller shift of Si–H in silicon the wrong sign. All are lines of O, C, Si, Ge or As, so no metal's line was checked, and none was measured at a lone defect in a bulk crystal. They are of the same bond at a surface, at an interface or in a film, where its strain, screening and charge differ. Our shift was too large in 13 of the 14 where our defect was charged (mostly O–H), and too small in 15 of the 22 where it was neutral. On 6 shifts between two forms of a guest, mostly in heavily doped or implanted samples, r²SCAN's mean miss was 2.55 eV (89%), with every sign right. Most of that miss is from two shifts in SiO₂ between forms of opposite charge, which it made about 2.5 times too large.", "known_error": "In our tests in r²SCAN, a cell about twice as large moved 35 shifts at 16 charged defects by a mean 0.02 eV (1.5% of their mean size) and at most 0.08, and 12 shifts at 6 neutral ones by a mean 0.04 eV (6%) and at most 0.15, at a deep defect in silicon. A cutoff of 600 eV with harder PAW files for the light elements moved 20 shifts by a mean 0.01 eV (0.7%). Like atoms' core levels in the perfect cells differ by up to 0.04 eV, and mostly by under 0.01, so a shift of under 0.1 eV means little. Searching 61 defects again, with three times the random moves, found a lower state at 7 of their 183 stable charges (4%).", "lines": [{"line": "Ge 2p", "atom": "Ge6", "which": "the Ge whose bonds the defect changes most, or one of several such, which is on or near a site of its own, 2.1 Å from the nearest part of the defect", "neighbours_in_r²SCAN": "5 O at 1.73 to 1.94 Å", "Bader_charge_in_r²SCAN_e": 2.49, "against": "the line of Ge in the perfect crystal", "shift_eV": {"r²SCAN": -0.43, "HSE06": -0.38, "PBEsol": -0.41}, "agreement_between_methods": "The three methods agree on the sign. They span 0.05 eV, or 12% of their mean size.", "parts_in_r²SCAN_eV": {"initial_state": -0.36, "screening": -0.07}, "alignment_and_images_included_in_r²SCAN_eV": -0.7, "reference_sites_in_r²SCAN": [{"neighbours": "6 O at 1.88 to 1.91 Å", "Bader_charge_e": 2.58}]}, {"line": "O 1s", "atom": "O2", "which": "the O whose bonds the defect changes most, or one of several such, which is on or near a site of its own, 2.0 Å from the nearest part of the defect", "neighbours_in_r²SCAN": "2 Ge at 1.74 to 1.76 Å", "Bader_charge_in_r²SCAN_e": -1.26, "against": "the line of O in the perfect crystal", "shift_eV": {"r²SCAN": -2.43, "HSE06": -2.47, "PBEsol": -2.31}, "agreement_between_methods": "The three methods agree on the sign. They span 0.16 eV, or 7% of their mean size.", "parts_in_r²SCAN_eV": {"initial_state": -2.62, "screening": 0.19}, "alignment_and_images_included_in_r²SCAN_eV": -0.69, "reference_sites_in_r²SCAN": [{"neighbours": "3 Ge at 1.88 to 1.91 Å", "Bader_charge_e": -1.29}]}, {"line": "Ge 2p", "atom": "Ge14", "which": "of the Ge at and around the defect, the one with the largest initial-state shift, which is on or near a site of its own, 2.7 Å from the nearest part of the defect", "neighbours_in_r²SCAN": "6 O at 1.76 to 1.99 Å", "Bader_charge_in_r²SCAN_e": 2.59, "against": "the line of Ge in the perfect crystal", "shift_eV": {"r²SCAN": -1.42, "HSE06": -1.44, "PBEsol": -1.35}, "agreement_between_methods": "The three methods agree on the sign. They span 0.09 eV, or 6% of their mean size.", "parts_in_r²SCAN_eV": {"initial_state": -1.45, "screening": 0.03}, "alignment_and_images_included_in_r²SCAN_eV": -0.67, "reference_sites_in_r²SCAN": [{"neighbours": "6 O at 1.88 to 1.91 Å", "Bader_charge_e": 2.58}]}], "structure_in_r²SCAN": {"shape": "A 6-fold site of Ge is empty. A 3-fold site of O is empty. The two empty sites are 1.88 Å apart.", "largest_force_eV_per_Å": 0.02, "triplet_above_the_closed_shell_at_this_structure_and_k_point_eV": 2.79, "nearest_and_most_shifted_atoms": {"columns": "atom, x, y and z (Å from the defect's middle), Bader charge (e), and initial-state shift (eV; Ge 2p and O 1s) from its own site in the perfect crystal, or for one of the defect's own atoms from its reference", "rows": ["O1 -1.282 -1.282 0.769 -1.22 -1.76", "O2 -1.322 -1.322 -2.220 -1.26 -2.62", "O3 -1.801 0.984 -0.706 -1.21 -2.15", "O4 0.984 -1.802 -0.706 -1.21 -2.15", "O5 0.488 0.487 -2.217 -1.27 -2.55", "Ge6 -0.606 -0.606 2.212 +2.49 -0.36", "Ge7 1.951 1.951 0.684 +2.51 +0.01", "O8 0.889 2.567 2.081 -1.28 +0.03", "O9 2.567 0.889 2.081 -1.28 +0.03", "O10 0.920 -1.716 2.129 -1.29 -0.33", "O11 -1.716 0.920 2.129 -1.29 -0.33", "O12 0.925 2.621 -0.680 -1.28 -0.21", "O13 2.621 0.925 -0.680 -1.28 -0.21", "Ge14 -0.420 -0.420 -3.428 +2.59 -1.45", "O15 0.383 0.383 3.551 -1.28 -0.29", "O16 -1.298 3.169 0.720 -1.29 -0.54", "Ge17 -2.555 -2.555 -2.167 +2.57 -0.97", "Ge18 1.746 -2.598 -2.112 +2.56 -0.92"]}, "primitive_cell_Å": ["0.0000 0.0000 2.8701", "4.4116 0.0000 0.0000", "0.0000 4.4116 0.0000"], "supercell_matrix": [[3, 0, 2], [-3, 2, 0], [-3, 0, 2]], "nearest_image_Å": 12.3}, "run_times": ["r²SCAN relaxation in VASP, with core levels and a triplet's single point (142 atoms): 780 s on 16 vCPUs (AMD EPYC).", "r²SCAN relaxation of the perfect cell in VASP, with core levels (144 atoms): 446 s on 16 vCPUs (AMD EPYC).", "r²SCAN single point in VASP, and its Bader charges in critic2, 2 runs (142 to 144 atoms): 269 to 471 s each on 16 vCPUs (AMD EPYC).", "r²SCAN single points without a core hole and with each, in VASP, from a semilocal warm-up, 3 runs (142 to 144 atoms): 334 to 1,480 s each on 16 vCPUs (AMD EPYC, Intel Xeon).", "HSE06 single point without a core hole, in VASP, from a semilocal warm-up, 2 runs (142 to 144 atoms): 1,291 to 1,900 s each on 16 vCPUs (AMD EPYC).", "HSE06 single point with a core hole, in VASP, from a semilocal warm-up, 5 runs (142 to 144 atoms): 765 to 1,242 s each on 16 vCPUs (AMD EPYC, Intel Xeon).", "PBEsol single points without a core hole and with each, in VASP, from a semilocal warm-up, 3 runs (142 to 144 atoms): 226 to 630 s each on 16 vCPUs (AMD EPYC).", "PBEsol single point without a core hole, in VASP, from a semilocal warm-up (144 atoms): 263 s on 16 vCPUs (AMD EPYC)."]}